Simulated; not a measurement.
{"formula": "Ti3PtGa2", "space_group": "P4/mmm", "property": "plasma frequency and Fermi velocity", "method": {"name": "r²SCAN", "program": "The DFT code and BoltzTraP2 26.3.1", "known_error": "In our tests on 28 metals, its plasma frequencies missed the measured ones by 13% in the median and were mostly too high, most of all in the magnets Fe and FeSn, at 1.7 and 2.6 times the measured."}, "notes": ["BoltzTraP2 interpolated the bands from 756 irreducible k-points. The sums over the Fermi surface are at 300 K, without spin–orbit coupling. The plasma frequency is Drude's, unscreened. All electrons are taken to have one mean free path λ, which isn't calculated. Correlations that make electrons heavier are left out.", "These are the figures of the magnetic order that is given, and can change much with that order.", "The remaining notes are on the crystal's structure and ground state.", "r²SCAN can give a metal moments that are too large, or that the real one lacks, and can choose the wrong order."], "structure": {"cell": {"a": 2.81, "c": 11.774}, "sites": [["Ti", "1a", 0, 0, 0], ["Ti", "2g", 0, 0, 0.336], ["Pt", "1d", 0.5, 0.5, 0.5], ["Ga", "2h", 0.5, 0.5, 0.1673]], "relaxed_in": "r²SCAN", "starting_structure": "a calculated one from the Alexandria database"}, "values": {"plasma_frequency_eV": 3.66, "rms_fermi_velocity_1e5_m_per_s": 4.16, "resistivity_times_mean_free_path_1e-16_ohm_m2": 16.1, "lowest_plasma_frequency_eV": 2.33, "highest_plasma_frequency_eV": 4.16, "resistivity_times_mean_free_path_along_best_axis_1e-16_ohm_m2": 12.9, "resistivity_times_mean_free_path_along_worst_axis_1e-16_ohm_m2": 32.0}, "ground_state": {"method": "r²SCAN", "program": "dft", "energy_above_hull_meV_per_atom": 19, "magnetic_order": "antiferromagnetic"}, "notes_on_the_results": {"notes": ["The plasma frequency is 4.16 eV in the ab plane and 2.33 along c, with a root mean square of 3.66. On their own k-mesh, these sums have 0.46 states per eV and atom at the Fermi level.", "The resistivity times λ is 12.9 × 10⁻¹⁶ Ω m² in the ab plane and 32.0 along c, with a harmonic mean of 16.1."]}, "run_times": {"this_property": ["r²SCAN single point with band energies, 8 runs (12 atoms, 1,024 k-points, spin-polarised): from 32 s (bands at 64 k-points) to 71 s (bands at 320 k-points) on 16 vCPUs (AMD EPYC), summing to 7.3 min.", "BoltzTraP2, band interpolation and Boltzmann transport, 4 runs (12 atoms): from 5 s (18 bands, 64 irreducible k-points) to 11 s (20 bands, 756 irreducible k-points) on 4 vCPUs (AMD EPYC), summing to 31 s.", "Together these used 2.0 vCPU-hours."]}}